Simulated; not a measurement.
{"material": "amorphous Sb₄₂Ge₁₈S₂₃Te₁₇", "family": "infrared chalcogenide glasses", "design": {"base": "Sb", "second": "Ge", "second_percent": 18, "third": "S", "third_percent": 23, "fourth": "Te", "fourth_percent": 17}, "nominal_atomic_percent": {"Ge": 18.0, "S": 23.0, "Sb": 42.0, "Te": 17.0}, "method": "One cell of this glass, which learned potentials quenched from the melt and DFT then relaxed. One cell's values scatter about the glass's. The melts were cooled under a load, which was chosen to bring six trial glasses near their measured densities. So fast a quench leaves more disorder than a real glass has, and the composition may really crystallise or unmix. VASP then calculated the cells in r²SCAN+rVV10 at one k-point, without spin. A cell counts as relaxed if no force is over 0.15 eV/Å. A learned potential proposes how the ions follow a strain or a field, and directions in which it slides are pinned. That can leave one cell's modulus a fifth too high. The moduli are Voigt's averages, an upper bound. Neighbours are counted within 0.4 Å of the sum of their covalent radii but not across four-membered rings, and their means are over the atoms. The mean bond length averages each kind of bond's median. The formation energy is from the elements' crystals and molecules, whose runs had their own cutoff and k-meshes, with no correction. The electrons' responses are plain r²SCAN's. The spectrum is of independent electrons on a finer mesh, with the empty bands raised by HSE06's shift. Tauc's line is fitted where α is 100,000 to 400,000 per cm. The index is at 1550 nm, from that spectrum alone. The index leaves out the defects' absorption, below the Tauc gap or under 0.25 eV in r²SCAN. A nearly gapless cell's index can be a fifth from the others'.", "check_against_measurements": {"summary": "Against measurements on chalcogenide films and glasses, this method's mean error, and its root-mean-square error in a change, were: density 3% low and 4% (32 cases, and 1 with no value); Young's modulus 14% low and 20% (32 cases); index 7% high and 11% (18 cases); dielectric constant κ 4% high and 24% (8 cases, and 2 with no value); Tauc gap 22% low and 29% (27 cases). Over amorphous materials of all sorts, they were 1% high and 2% for 50 bond lengths, and 1% high and 13% for 53 coordination numbers. Between like materials the Tauc gap did no better than predicting no change. There were too few cases to judge dielectric constant κ. No formation energy or thermal conductivity was compared.", "properties": {"density": {"bar": "met", "least_change_taken_as_resolved": "10%"}, "Young's modulus": {"bar": "missed, with an error in a change of 20%, against a bar of 13% and 44% for predicting no change", "least_change_taken_as_resolved": "22%"}, "refractive index": {"bar": "missed, with an error in a change of 11%, against a bar of 3.5% and 22% for predicting no change", "least_change_taken_as_resolved": "13%"}, "mean bond length": {"bar": "missed, with an error in a change of 2.7% among films, against a bar of 2% and 22% for predicting no change", "least_change_taken_as_resolved": "4%"}, "mean coordination number": {"bar": "missed, with an error in a change of 13% (15% among films), against a bar of 10% and 69% for predicting no change", "least_change_taken_as_resolved": "17%"}}, "failed": {"Tauc gap, between like materials": "an error in a change of 29%, against a bar of 9% and 24% for predicting no change"}}, "atoms_in_the_cell": {"Ge": 18, "S": 23, "Sb": 42, "Te": 17}, "density_g_per_cm3": 5.258, "youngs_modulus_gpa": 25.387, "mean_coordination": 2.9, "mean_bond_length_angstrom": 2.696, "formation_energy_ev_per_atom": -0.009, "refractive_index": 4.759, "tauc_gap_ev": 0.369, "bulk_modulus_gpa": 20.411, "shear_modulus_gpa": 9.819, "hse06_gap_between_levels_at_gamma_ev": 0.525, "failures": ["It gave no response to a field. Its gap in r²SCAN is under 0.25 eV, which is too narrow for a finite field."], "structure_from_the_learned_potential": {"cubic_cell_side_angstrom": 14.335, "positions_angstrom": {"Ge": [[6.452, 6.747, 13.447], [1.156, 5.916, 13.219], [0.905, 12.014, 7.618], [4.521, 4.39, 10.915], [6.385, 10.945, 3.735], [5.581, 3.35, 12.927], [6.988, 10.885, 10.681], [5.845, 0.743, 12.931], [1.918, 1.886, 11.288], [8.292, 12.086, 12.419], [2.316, 6.404, 6.283], [3.597, 4.08, 3.382], [12.224, 4.696, 8.872], [0.117, 4.91, 3.173], [0.59, 11.896, 0.145], [7.412, 13.265, 4.121], [13.614, 10.009, 10.081], [9.7, 4.098, 6.665]], "S": [[13.228, 8.673, 12.985], [2.113, 5.265, 2.183], [4.68, 0.484, 3.88], [12.143, 8.153, 9.646], [13.729, 10.351, 7.711], [13.428, 2.711, 8.5], [9.423, 4.788, 3.328], [6.59, 0.747, 10.756], [11.943, 4.812, 6.374], [6.143, 5.134, 9.551], [2.581, 3.502, 5.292], [2.98, 0.437, 7.061], [3.229, 2.966, 9.758], [5.251, 5.029, 0.102], [4.769, 10.702, 10.421], [1.763, 12.292, 9.659], [4.674, 11.71, 7.088], [11.068, 7.77, 3.879], [14.096, 5.439, 11.352], [7.815, 12.091, 8.932], [10.425, 12.849, 6.987], [1.119, 5.428, 8.007], [7.821, 3.644, 12.393]], "Sb": [[11.541, 11.85, 10.55], [9.248, 4.08, 0.152], [1.768, 10.064, 12.965], [4.172, 1.896, 1.928], [7.032, 12.751, 0.34], [8.652, 7.168, 4.003], [7.074, 2.482, 1.44], [4.384, 11.113, 13.559], [11.159, 12.181, 0.345], [11.989, 7.358, 6.087], [7.84, 5.972, 11.171], [1.889, 8.315, 0.917], [4.867, 1.701, 6.031], [8.919, 14.141, 10.825], [7.447, 3.537, 4.021], [12.045, 6.907, 11.738], [5.495, 5.752, 6.475], [9.62, 11.662, 3.923], [1.164, 7.236, 9.625], [4.181, 12.857, 9.275], [12.441, 14.039, 2.988], [2.044, 14.005, 0.913], [3.962, 12.043, 1.947], [13.311, 8.218, 1.103], [8.41, 6.435, 6.772], [5.254, 8.632, 6.905], [9.874, 10.693, 8.496], [13.656, 2.325, 0.164], [11.991, 2.952, 12.191], [8.088, 10.367, 1.739], [9.826, 1.61, 5.585], [13.575, 1.177, 10.486], [2.146, 10.199, 3.183], [2.855, 12.61, 5.767], [11.383, 0.815, 8.136], [10.287, 10.35, 12.633], [13.236, 10.943, 1.972], [12.243, 12.275, 5.363], [5.616, 5.8, 3.613], [8.643, 0.163, 2.021], [0.085, 2.808, 4.861], [4.614, 8.896, 4.073]], "Te": [[7.963, 8.67, 9.806], [3.301, 6.687, 11.538], [9.746, 3.506, 9.246], [0.147, 7.22, 4.605], [8.097, 9.948, 5.605], [10.156, 0.999, 13.215], [0.856, 0.103, 3.617], [3.361, 14.108, 12.314], [7.194, 0.054, 6.529], [8.872, 6.877, 0.202], [1.93, 3.289, 13.577], [5.394, 8.757, 0.512], [2.501, 8.861, 7.514], [12.891, 4.987, 1.039], [13.25, 13.341, 13.122], [13.848, 14.193, 6.936], [11.743, 2.393, 3.51]]}}, "structure_relaxed_by_dft": {"cubic_cell_side_angstrom": 14.335, "positions_angstrom": {"Ge": [[6.471, 6.742, 13.243], [1.04, 5.957, 13.158], [0.75, 12.053, 7.616], [4.601, 4.317, 10.886], [6.242, 10.948, 3.764], [5.646, 3.343, 12.961], [6.886, 10.91, 10.689], [5.781, 0.7, 12.994], [1.86, 1.938, 11.287], [8.265, 12.045, 12.473], [2.413, 6.342, 6.322], [3.719, 4.086, 3.318], [12.726, 4.863, 8.733], [0.257, 4.975, 3.145], [0.603, 11.863, 0.107], [7.431, 13.278, 4.179], [13.519, 9.969, 10.122], [9.793, 4.202, 6.803]], "S": [[13.372, 8.532, 12.975], [2.169, 5.043, 1.977], [4.69, 0.49, 4.039], [12.029, 8.095, 9.696], [13.563, 10.396, 7.758], [13.58, 2.695, 8.477], [9.523, 4.837, 3.396], [6.533, 0.601, 10.823], [11.999, 4.84, 6.227], [6.289, 4.82, 9.454], [2.657, 3.585, 5.238], [2.86, 0.539, 7.146], [3.297, 2.826, 9.771], [5.293, 5.086, 0.05], [4.66, 10.776, 10.426], [1.644, 12.339, 9.642], [4.598, 11.844, 7.054], [11.109, 7.911, 3.886], [13.899, 5.325, 11.408], [7.8, 12.018, 8.91], [10.471, 12.662, 6.968], [1.234, 5.334, 8.111], [7.931, 3.521, 12.4]], "Sb": [[11.393, 11.714, 10.579], [9.392, 4.077, 0.124], [1.851, 9.913, 13.091], [4.253, 1.817, 2.009], [7.132, 12.792, 0.478], [8.718, 7.201, 3.892], [7.149, 2.444, 1.377], [4.408, 11.05, 13.66], [11.142, 12.184, 0.254], [11.742, 7.358, 6.166], [8.004, 5.683, 11.03], [1.904, 8.358, 1.19], [4.775, 1.821, 6.147], [8.913, 14.066, 10.79], [7.457, 3.633, 3.951], [11.916, 6.894, 11.827], [5.619, 5.966, 6.335], [9.555, 11.575, 4.038], [1.154, 7.272, 9.57], [4.07, 12.934, 9.273], [12.509, 14.103, 2.848], [2.064, 14.065, 0.78], [3.958, 12.179, 1.983], [13.313, 8.236, 1.133], [8.624, 6.672, 6.753], [5.195, 8.786, 6.846], [9.726, 10.392, 8.573], [13.677, 2.311, 0.213], [12.019, 2.904, 12.189], [8.094, 10.358, 1.815], [9.676, 1.664, 5.676], [13.663, 1.194, 10.43], [2.009, 10.444, 3.256], [2.75, 12.771, 5.769], [11.206, 0.496, 8.042], [10.208, 10.222, 12.688], [13.173, 10.983, 1.952], [12.265, 12.212, 5.208], [5.671, 5.953, 3.469], [8.762, 0.215, 2.155], [0.034, 2.901, 4.888], [4.317, 8.85, 4.095]], "Te": [[7.719, 8.605, 9.815], [3.325, 6.661, 11.428], [10.082, 3.834, 9.43], [0.388, 7.205, 4.607], [7.92, 9.896, 5.708], [10.205, 0.902, 13.154], [0.859, 0.369, 3.567], [3.207, 14.12, 12.284], [7.228, 0.177, 6.615], [8.832, 6.836, 0.202], [1.917, 3.309, 13.554], [5.52, 8.703, 0.506], [2.368, 8.863, 7.496], [12.954, 5.008, 1.029], [13.26, 13.176, 12.893], [13.714, 14.278, 6.823], [11.736, 2.385, 3.608]]}}, "run_times": ["melt and quench on a learned NEP in LAMMPS, and an anneal on PET-MAD-S 1.6, 6 runs (100 atoms): 1,025 to 1,444 s each on 4 vCPUs (AMD EPYC).", "r²SCAN+rVV10 relaxation in VASP, 6 runs (100 atoms): 597 to 3,266 s each on 16 vCPUs (AMD EPYC, Intel Xeon).", "r²SCAN response to a field in VASP, 2 runs (100 atoms): 4,006 to 11,762 s each on 16 vCPUs (AMD EPYC).", "r²SCAN+rVV10 force constants in VASP (100 atoms): 726 s on 16 vCPUs (AMD EPYC).", "r²SCAN+rVV10 elastic constants in VASP, 6 runs (100 atoms): 770 to 1,830 s each on 16 vCPUs (AMD EPYC, Intel Xeon).", "HSE06 levels in VASP, 4 runs (100 atoms): 158 to 318 s each on 16 vCPUs (AMD EPYC, Intel Xeon).", "r²SCAN optical spectrum in VASP, 4 runs (100 atoms): 467 to 999 s each on 16 vCPUs (AMD EPYC, Intel Xeon).", "r²SCAN response to a field in VASP, with no result, 2 runs: 61 to 63 s each on 16 vCPUs (Intel Xeon)."]}